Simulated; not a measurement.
{"formula": "Zr12In3Sb", "space_group": "Pmmm", "property": "magnetic ground state among collinear orders", "method": {"name": "r²SCAN", "program": "dft", "known_error": "On metals with no moment on V to Ni or in an f shell in our tests, it told rightly whether a magnet has a net moment or is an antiferromagnet in 4 of 7, gave moments to 7 of 18 that have no magnetic order, and made weak magnets' moments several times too large. Its competing phases and elements may have used any of our builds. Put on one zero, their energies agreed within 0.13 meV per atom in nine of ten, but about one magnetic run in fifty ended in another state."}, "notes": ["The moments are spins alone, and a site's is that within a sphere whose radius is about 0.4 of its atom's shortest bond.", "A label such as Zr1 counts that element's sites, in the structure's order.", "The values with spin–orbit coupling rest on a further run, with no atom moved and the spins started along c. All the others leave it out.", "The polarisation is averaged over about 0.1 eV."], "caution": "Some of these results are doubtful; see the notes after them.", "values": {"magnetic_order": "ferromagnetic", "kind_of_order_is_decided_in_this_method": true, "net_moment_μB_per_formula_unit": 2.49, "magnetisation_T": 0.081, "site_moments_μB": {"Zr1": 0.07, "Zr2": 0.14, "Zr3": 0.07, "Zr4": 0.13, "Zr5": 0.11}, "spin_polarisation_at_fermi_level_percent": 23, "with_spin_orbit": {"net_spin_moment_μB_per_formula_unit": 2.23}, "without_it_on_the_same_k_points": {"net_spin_moment_μB_per_formula_unit": 2.23}, "list_of_orders": [{"order": "parallel spins", "energy_meV_per_magnetic_atom": 0}, {"order": "no moments", "energy_meV_per_magnetic_atom": 5.6}]}, "structure": {"cell": {"a": 5.635, "b": 5.639, "c": 11.29}, "sites": [["Zr", "2m", 0, 0.2498, 0], ["Zr", "2n", 0, 0.2475, 0.5], ["Zr", "2s", 0.5, 0, 0.1237], ["Zr", "2s", 0.5, 0, 0.3728], ["Zr", "4x", 0.2491, 0.5, 0.2515], ["In", "1f", 0.5, 0.5, 0], ["In", "2q", 0, 0, 0.2505], ["Sb", "1h", 0.5, 0.5, 0.5]], "relaxed_in": "r²SCAN", "starting_structure": "a calculated one from the Alexandria database"}, "ground_state": {"method": "r²SCAN", "program": "dft", "energy_above_hull_meV_per_atom": 38}, "notes_on_the_results": {"notes": ["By their coarse meshes of k-points, the list's energies can be several meV off.", "DFT often gives a metal weak moments that the real one lacks, so this one's may not be real.", "This is the lowest state found from 11 collinear starts. The list's distances and energies, per magnetic atom, are from rougher runs with fewer k-points, on the structure relaxed from parallel spins. With the full k-points, and relaxed only where that promised a gain, the best other state lies 5.4 meV per magnetic atom higher. The atoms that count as magnetic here are 2/3 of the Zr."]}}